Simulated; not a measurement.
{"material": "amorphous Ta₁O₁.₈₂N₀.₄₅ on Ga₂AsP", "family": "amorphous insulators on silicon, germanium and other cubic channels", "design": {"channel": "Ga2AsP", "host": "Ta", "guest": null, "share": 0.1, "nitrogen": 0.2}, "what": "one periodic stack of amorphous Ta₁O₁.₈₂N₀.₄₅ and Ga₂AsP(001), with two interfaces", "formula": "Ga48Ta37As20N19O76P20", "method": "A stack is periodic, with two abrupt interfaces on Ga₂AsP(001), and has no native oxide, interlayer, hydrogen or fixed charge. Both of the channel's faces end in Ga. The insulator has just enough extra anions to take the electrons of the faces' cut bonds. The channel is an unstrained, ordered cell of eight atoms, and not a random alloy. The insulator was melted and quenched between the faces by the learned potential PET-MAD, with every mass set to 25 u, under restraints that keep the channel whole, its back bonds free of anions, the anions apart and the film unpolarised. Then r²SCAN relaxed it for up to about eight steps at one k-point, with the channel's inner planes held, and lined up the two sides by the potentials at their atoms. The insulator's edges are medians over 6 cells of the glass alone, which PET-MAD quenched and r²SCAN relaxed. They are from PBE0 with 1/ε∞ of exact exchange, in one snapshot of PET-MAD's zero-point and 300 K vibrations. The channel's edges are HSE06's at r²SCAN's lattice, with the valence edge raised as spin–orbit coupling raises r²SCAN's. The code is our DFT code, but for the channel's lattice and spin–orbit shift and the glass's ε∞, which are VASP's.", "check_against_measurements": {"summary": "This method failed its check, against internal photoemission from one group on 12 channels and photoemission from seven groups on silicon. Between channels, a change in the insulator's conduction edge over the channel's valence edge was 0.68 eV off (root mean square), where 0.5 was allowed and predicting no change gives 0.70. A change of insulator was 0.69 eV off for electrons, against 0.64, and 0.87 for holes, against 0.92. Without silica, both were about twice as far off as predicting no change. Against internal photoemission, the conduction edges of insulators other than silica lay 0.5 eV too low on silicon, on average, and 0.5 eV too high on germanium. Barriers for holes were 0.7 eV too high on average, and Al₂O₃'s and HfO₂'s on silicon 0.9 to 2.3 eV too high. Nine of the alloy channels weren't compared, SiGe among them. The channel's gap, which the barrier for electrons subtracts, is unchecked, as are the density, the permittivity and the bonds.", "properties": {}}, "caveats": ["The potential feels no long-range field, and it sets where the ions near the interface end up, and so the interface's dipole. Melting eight pairs again in r²SCAN moved their mean barriers by up to 0.7 eV, and the standard errors leave that out.", "A stack has a gap if r²SCAN gives it over 0.3 eV at its one k-point. The others are averaged in, and the mean is unsound if they are the majority.", "By our own rule, a cell is partly crystallised if its cations' strongest Bragg peak is over half a perfect crystal's. Glassy ones have 0.15 to 0.4 of it, and some lie between.", "The hybrid's gaps of these glasses can miss those of real films by about 2 eV either way. Silica's is 9.9 eV against a measured 8.9 (Afanas'ev and Stesmans, 2000)."], "this_stack": {"electron_barrier_ev": 0.907, "hole_barrier_ev": 1.453, "r2scan_gap_at_one_k_point_ev": 1.891}, "mean_of_all_stacks": {"electron_barrier_ev": 0.449, "hole_barrier_ev": 1.912, "percent_with_a_gap": 100.0}, "partly_crystallised": false, "strongest_bragg_peak_of_the_cations": 0.257, "mean_atom_of_the_channel_faces": {"bonds_to_insulator_anions": 2.062, "bonds_to_insulator_cations": 0.125, "bonds_along_the_face": 0.0, "share_with_under_four_bonds": 0.0}, "largest_force_left_ev_angstrom": 0.089, "quench_ps": 13.8, "structure_from_learned_potential": {"lattice_angstrom": [[11.115, 0.0, 0.0], [0.0, 11.115, 0.0], [0.0, 0.0, 32.537]], "sites_fractional": [["Ga", 0.0006, 0.0071, 0.4277], ["Ga", 0.2301, 0.2478, 0.4147], ["Ga", 0.0307, 0.5278, 0.4233], ["Ga", 0.2415, 0.741, 0.4284], ["Ga", 0.5421, 0.0365, 0.4335], ["Ga", 0.7502, 0.2512, 0.4258], ["Ga", 0.52, 0.4872, 0.4314], ["Ga", 0.7629, 0.7678, 0.4353], ["P", 0.1201, 0.3865, 0.3785], ["As", 0.3855, 0.124, 0.386], ["P", 0.1298, 0.8772, 0.3868], ["As", 0.3846, 0.6201, 0.3895], ["P", 0.6299, 0.3753, 0.3829], ["As", 0.8745, 0.1258, 0.3833], ["P", 0.6269, 0.8797, 0.3913], ["As", 0.8722, 0.6325, 0.3874], ["Ga", 0.0002, 0.2498, 0.3404], ["Ga", 0.25, 0.9994, 0.3431], ["Ga", 0.0053, 0.754, 0.3434], ["Ga", 0.2534, 0.5079, 0.3411], ["Ga", 0.5065, 0.2516, 0.3414], ["Ga", 0.7451, 0.9982, 0.3431], ["Ga", 0.506, 0.7517, 0.3451], ["Ga", 0.7493, 0.5038, 0.3424], ["P", 0.125, 0.125, 0.2989], ["As", 0.375, 0.375, 0.2989], ["P", 0.125, 0.625, 0.2989], ["As", 0.375, 0.875, 0.2989], ["P", 0.625, 0.125, 0.2989], ["As", 0.875, 0.375, 0.2989], ["P", 0.625, 0.625, 0.2989], ["As", 0.875, 0.875, 0.2989], ["Ga", 0.0044, 0.0, 0.2562], ["Ga", 0.2456, 0.25, 0.2562], ["Ga", 0.0044, 0.5, 0.2562], ["Ga", 0.2456, 0.75, 0.2562], ["Ga", 0.5044, 0.0, 0.2562], ["Ga", 0.7456, 0.25, 0.2562], ["Ga", 0.5044, 0.5, 0.2562], ["Ga", 0.7456, 0.75, 0.2562], ["P", 0.125, 0.375, 0.2135], ["As", 0.375, 0.125, 0.2135], ["P", 0.125, 0.875, 0.2135], ["As", 0.375, 0.625, 0.2135], ["P", 0.625, 0.375, 0.2135], ["As", 0.875, 0.125, 0.2135], ["P", 0.625, 0.875, 0.2135], ["As", 0.875, 0.625, 0.2135], ["Ga", 0.0044, 0.25, 0.1708], ["Ga", 0.2456, 0.0, 0.1708], ["Ga", 0.0044, 0.75, 0.1708], ["Ga", 0.2456, 0.5, 0.1708], ["Ga", 0.5044, 0.25, 0.1708], ["Ga", 0.7456, 0.0, 0.1708], ["Ga", 0.5044, 0.75, 0.1708], ["Ga", 0.7456, 0.5, 0.1708], ["P", 0.125, 0.125, 0.1281], ["As", 0.375, 0.375, 0.1281], ["P", 0.125, 0.625, 0.1281], ["As", 0.375, 0.875, 0.1281], ["P", 0.625, 0.125, 0.1281], ["As", 0.875, 0.375, 0.1281], ["P", 0.625, 0.625, 0.1281], ["As", 0.875, 0.875, 0.1281], ["Ga", 0.0014, 0.0033, 0.0851], ["Ga", 0.2467, 0.2483, 0.0858], ["Ga", 0.0124, 0.4959, 0.0848], ["Ga", 0.2488, 0.7467, 0.0842], ["Ga", 0.5004, 0.0003, 0.0865], ["Ga", 0.7504, 0.2487, 0.0872], ["Ga", 0.5029, 0.5026, 0.0859], ["Ga", 0.7426, 0.7553, 0.0876], ["P", 0.1337, 0.3692, 0.0396], ["As", 0.3794, 0.1289, 0.0435], ["P", 0.1304, 0.8812, 0.0435], ["As", 0.3775, 0.6194, 0.039], ["P", 0.6301, 0.375, 0.047], ["As", 0.8768, 0.1335, 0.0423], ["P", 0.6237, 0.8792, 0.0451], ["As", 0.8813, 0.6349, 0.0474], ["Ga", 0.0207, 0.2356, 0.9971], ["Ga", 0.2297, 0.0293, 0.0029], ["Ga", 0.0139, 0.751, 0.0049], ["Ga", 0.2918, 0.4508, 0.9974], ["Ga", 0.5226, 0.2441, 0.0028], ["Ga", 0.7191, 0.0308, 0.0056], ["Ga", 0.5252, 0.7407, 0.0028], ["Ga", 0.7413, 0.516, 0.0118], ["O", 0.7387, 0.0496, 0.7254], ["Ta", 0.3433, 0.9312, 0.5108], ["Ta", 0.6219, 0.5389, 0.5153], ["O", 0.7063, 0.7989, 0.6053], ["Ta", 0.107, 0.1711, 0.4969], ["Ta", 0.5983, 0.3208, 0.8327], ["O", 0.1552, 0.6149, 0.451], ["N", 0.6339, 0.1624, 0.4584], ["O", 0.5435, 0.7982, 0.7299], ["Ta", 0.9013, 0.4148, 0.9109], ["O", 0.072, 0.168, 0.6158], ["O", 0.8296, 0.2925, 0.7095], ["O", 0.7422, 0.9417, 0.8844], ["O", 0.4243, 0.2182, 0.5285], ["N", 0.1315, 0.9447, 0.7903], ["N", 0.7837, 0.8344, 0.7575], ["O", 0.1948, 0.2694, 0.545], ["O", 0.2204, 0.9385, 0.8796], ["N", 0.4333, 0.361, 0.9728], ["Ta", 0.6196, 0.0293, 0.8617], ["Ta", 0.1356, 0.0593, 0.9173], ["O", 0.7972, 0.4921, 0.957], ["Ta", 0.421, 0.7345, 0.689], ["Ta", 0.7692, 0.7258, 0.5546], ["O", 0.4802, 0.8081, 0.9537], ["O", 0.4853, 0.8784, 0.6611], ["N", 0.2415, 0.7395, 0.8003], ["O", 0.7364, 0.4617, 0.8864], ["O", 0.4779, 0.9809, 0.4833], ["O", 0.6246, 0.5935, 0.459], ["Ta", 0.1568, 0.7993, 0.7543], ["O", 0.0597, 0.6045, 0.655], ["O", 0.3954, 0.3093, 0.7459], ["O", 0.2342, 0.1385, 0.7472], ["Ta", 0.9078, 0.2927, 0.8063], ["O", 0.708, 0.3632, 0.5139], ["Ta", 0.6428, 0.9202, 0.7512], ["O", 0.2003, 0.4022, 0.6169], ["O", 0.1123, 0.1425, 0.4362], ["O", 0.5153, 0.569, 0.9147], ["Ta", 0.5793, 0.25, 0.5054], ["O", 0.6, 0.69, 0.5407], ["O", 0.508, 0.2029, 0.8078], ["O", 0.1667, 0.673, 0.5659], ["Ta", 0.4753, 0.4578, 0.7494], ["O", 0.2492, 0.7451, 0.9237], ["O", 0.6374, 0.1932, 0.5597], ["Ta", 0.8656, 0.8495, 0.6227], ["O", 0.9663, 0.1442, 0.7858], ["O", 0.9786, 0.9858, 0.9041], ["N", 0.7901, 0.5542, 0.5323], ["O", 0.3692, 0.0102, 0.8013], ["O", 0.4899, 0.0072, 0.8963], ["O", 0.803, 0.9299, 0.9688], ["O", 0.1576, 0.1918, 0.8899], ["Ta", 0.3767, 0.8724, 0.915], ["Ta", 0.5575, 0.4912, 0.62], ["O", 0.2874, 0.9871, 0.9495], ["O", 0.6427, 0.6302, 0.982], ["Ta", 0.0637, 0.0297, 0.6511], ["O", 0.9619, 0.4067, 0.7729], ["O", 0.6233, 0.1364, 0.9795], ["O", 0.9734, 0.2639, 0.5242], ["Ta", 0.8583, 0.7023, 0.7314], ["N", 0.9993, 0.0336, 0.4907], ["Ta", 0.8222, 0.1346, 0.6868], ["O", 0.9875, 0.768, 0.947], ["N", 0.4888, 0.4014, 0.4833], ["O", 0.982, 0.5215, 0.4782], ["Ta", 0.8843, 0.4079, 0.5084], ["O", 0.6982, 0.1688, 0.6485], ["O", 0.1201, 0.6235, 0.9911], ["O", 0.8502, 0.7588, 0.6749], ["O", 0.5042, 0.0572, 0.7317], ["Ta", 0.1378, 0.7168, 0.6206], ["O", 0.5215, 0.4565, 0.8065], ["Ta", 0.7784, 0.4338, 0.739], ["N", 0.8816, 0.0121, 0.6469], ["Ta", 0.4031, 0.1395, 0.7635], ["Ta", 0.3269, 0.3563, 0.5103], ["O", 0.2893, 0.8058, 0.4791], ["Ta", 0.4133, 0.4326, 0.9214], ["Ta", 0.3628, 0.9246, 0.6252], ["O", 0.5246, 0.479, 0.5633], ["O", 0.2318, 0.0526, 0.5118], ["O", 0.6743, 0.187, 0.8665], ["N", 0.9026, 0.6725, 0.5965], ["O", 0.944, 0.3983, 0.6167], ["O", 0.9351, 0.3237, 0.8635], ["O", 0.7861, 0.5875, 0.7678], ["N", 0.5099, 0.3369, 0.6346], ["N", 0.6174, 0.4389, 0.7217], ["N", 0.0559, 0.8695, 0.6236], ["Ta", 0.6838, 0.5881, 0.9237], ["O", 0.3655, 0.8908, 0.5661], ["O", 0.7218, 0.5107, 0.6275], ["Ta", 0.1169, 0.5964, 0.5152], ["O", 0.3998, 0.5918, 0.7274], ["O", 0.8889, 0.8814, 0.4416], ["O", 0.9532, 0.3154, 0.9517], ["O", 0.2903, 0.8035, 0.7195], ["O", 0.0829, 0.9364, 0.711], ["O", 0.4084, 0.815, 0.8614], ["Ta", 0.8652, 0.8729, 0.9221], ["Ta", 0.089, 0.3281, 0.59], ["N", 0.1102, 0.1134, 0.9743], ["N", 0.23, 0.3001, 0.4692], ["O", 0.0074, 0.5431, 0.9061], ["O", 0.0366, 0.4721, 0.5469], ["N", 0.8706, 0.8824, 0.5584], ["O", 0.8552, 0.537, 0.6971], ["N", 0.7428, 0.329, 0.7973], ["O", 0.7682, 0.7212, 0.9073], ["O", 0.2423, 0.0156, 0.6502], ["O", 0.0026, 0.1387, 0.6996], ["O", 0.4813, 0.3396, 0.88], ["O", 0.4875, 0.6137, 0.6522], ["Ta", 0.0853, 0.0651, 0.7509], ["O", 0.6132, 0.9657, 0.808], ["Ta", 0.8963, 0.548, 0.6366], ["Ta", 0.9303, 0.8779, 0.5033], ["Ta", 0.5709, 0.1936, 0.6125], ["O", 0.458, 0.0724, 0.6145], ["O", 0.0455, 0.7563, 0.5059], ["O", 0.2686, 0.5171, 0.5179], ["O", 0.7786, 0.7769, 0.4937], ["Ta", 0.2789, 0.8853, 0.8265], ["O", 0.0197, 0.6992, 0.7472], ["Ta", 0.1429, 0.6223, 0.9352], ["N", 0.2521, 0.4892, 0.936], ["N", 0.2935, 0.7617, 0.6411], ["O", 0.8565, 0.3489, 0.4548]]}, "structure_after_r2scan": {"lattice_angstrom": [[11.115, 0.0, 0.0], [0.0, 11.115, 0.0], [0.0, 0.0, 32.537]], "sites_fractional": [["Ga", 0.0037, 0.0055, 0.4276], ["Ga", 0.2309, 0.2456, 0.4175], ["Ga", 0.0293, 0.5221, 0.4211], ["Ga", 0.2388, 0.7353, 0.4261], ["Ga", 0.5375, 0.0291, 0.4325], ["Ga", 0.7458, 0.2448, 0.4224], ["Ga", 0.5074, 0.4654, 0.4291], ["Ga", 0.7648, 0.7696, 0.431], ["P", 0.1231, 0.3812, 0.3786], ["As", 0.3815, 0.1206, 0.3863], ["P", 0.1279, 0.8742, 0.3858], ["As", 0.3826, 0.6135, 0.3884], ["P", 0.6263, 0.3688, 0.3804], ["As", 0.8764, 0.122, 0.3822], ["P", 0.623, 0.8758, 0.3894], ["As", 0.8718, 0.6286, 0.386], ["Ga", 0.0008, 0.2485, 0.3403], ["Ga", 0.2476, 0.9981, 0.3427], ["Ga", 0.0042, 0.7521, 0.3426], ["Ga", 0.2513, 0.506, 0.3407], ["Ga", 0.5021, 0.246, 0.3407], ["Ga", 0.7434, 0.9973, 0.3427], ["Ga", 0.5039, 0.7475, 0.3445], ["Ga", 0.7462, 0.5017, 0.3418], ["P", 0.125, 0.125, 0.2989], ["As", 0.375, 0.375, 0.2989], ["P", 0.125, 0.625, 0.2989], ["As", 0.375, 0.875, 0.2989], ["P", 0.625, 0.125, 0.2989], ["As", 0.875, 0.375, 0.2989], ["P", 0.625, 0.625, 0.2989], ["As", 0.875, 0.875, 0.2989], ["Ga", 0.0044, 0.0, 0.2562], ["Ga", 0.2456, 0.25, 0.2562], ["Ga", 0.0044, 0.5, 0.2562], ["Ga", 0.2456, 0.75, 0.2562], ["Ga", 0.5044, 0.0, 0.2562], ["Ga", 0.7456, 0.25, 0.2562], ["Ga", 0.5044, 0.5, 0.2562], ["Ga", 0.7456, 0.75, 0.2562], ["P", 0.125, 0.375, 0.2135], ["As", 0.375, 0.125, 0.2135], ["P", 0.125, 0.875, 0.2135], ["As", 0.375, 0.625, 0.2135], ["P", 0.625, 0.375, 0.2135], ["As", 0.875, 0.125, 0.2135], ["P", 0.625, 0.875, 0.2135], ["As", 0.875, 0.625, 0.2135], ["Ga", 0.0044, 0.25, 0.1708], ["Ga", 0.2456, 0.0, 0.1708], ["Ga", 0.0044, 0.75, 0.1708], ["Ga", 0.2456, 0.5, 0.1708], ["Ga", 0.5044, 0.25, 0.1708], ["Ga", 0.7456, 0.0, 0.1708], ["Ga", 0.5044, 0.75, 0.1708], ["Ga", 0.7456, 0.5, 0.1708], ["P", 0.125, 0.125, 0.1281], ["As", 0.375, 0.375, 0.1281], ["P", 0.125, 0.625, 0.1281], ["As", 0.375, 0.875, 0.1281], ["P", 0.625, 0.125, 0.1281], ["As", 0.875, 0.375, 0.1281], ["P", 0.625, 0.625, 0.1281], ["As", 0.875, 0.875, 0.1281], ["Ga", 0.0015, 0.0029, 0.0846], ["Ga", 0.2451, 0.248, 0.085], ["Ga", 0.0112, 0.4976, 0.0841], ["Ga", 0.2463, 0.7464, 0.0838], ["Ga", 0.4999, 0.0006, 0.086], ["Ga", 0.7498, 0.2481, 0.0869], ["Ga", 0.502, 0.503, 0.0858], ["Ga", 0.7406, 0.7559, 0.0869], ["P", 0.1291, 0.3674, 0.0381], ["As", 0.3756, 0.1256, 0.0421], ["P", 0.127, 0.8789, 0.0419], ["As", 0.3725, 0.6165, 0.0384], ["P", 0.6264, 0.3729, 0.0467], ["As", 0.8735, 0.13, 0.0411], ["P", 0.6188, 0.8771, 0.0431], ["As", 0.8761, 0.6336, 0.0462], ["Ga", 0.014, 0.2338, 0.9948], ["Ga", 0.2261, 0.0252, 0.0006], ["Ga", 0.0055, 0.7508, 0.0028], ["Ga", 0.2863, 0.4497, 0.9962], ["Ga", 0.5185, 0.2438, 0.0021], ["Ga", 0.7127, 0.0309, 0.004], ["Ga", 0.5156, 0.7386, 0.0006], ["Ga", 0.7363, 0.5131, 0.0106], ["O", 0.6884, 0.0236, 0.717], ["Ta", 0.3435, 0.924, 0.5102], ["Ta", 0.6093, 0.5171, 0.5113], ["O", 0.6867, 0.7763, 0.5983], ["Ta", 0.1089, 0.1632, 0.4984], ["Ta", 0.5408, 0.2957, 0.8232], ["O", 0.1533, 0.6084, 0.4486], ["N", 0.6353, 0.1523, 0.4546], ["O", 0.4895, 0.7724, 0.7263], ["Ta", 0.8884, 0.4086, 0.9086], ["O", 0.0468, 0.1575, 0.6152], ["O", 0.7718, 0.2728, 0.7004], ["O", 0.7466, 0.9347, 0.8751], ["O", 0.4326, 0.228, 0.5422], ["N", 0.0909, 0.929, 0.7892], ["N", 0.7331, 0.809, 0.7474], ["O", 0.1885, 0.2624, 0.5469], ["O", 0.2056, 0.9385, 0.8771], ["N", 0.4273, 0.357, 0.9709], ["Ta", 0.6088, 0.0037, 0.8548], ["Ta", 0.1273, 0.0607, 0.9152], ["O", 0.7881, 0.4869, 0.9559], ["Ta", 0.3705, 0.7104, 0.6847], ["Ta", 0.7579, 0.7103, 0.5488], ["O", 0.4616, 0.795, 0.9505], ["O", 0.4446, 0.8562, 0.657], ["N", 0.1991, 0.722, 0.7989], ["O", 0.7319, 0.4702, 0.8857], ["O", 0.4782, 0.9941, 0.4861], ["O", 0.6122, 0.5698, 0.4561], ["Ta", 0.1121, 0.7823, 0.7533], ["O", 0.0264, 0.5837, 0.6542], ["O", 0.3576, 0.2776, 0.7313], ["O", 0.1806, 0.1207, 0.7439], ["Ta", 0.8533, 0.2745, 0.8044], ["O", 0.6994, 0.3393, 0.5159], ["Ta", 0.5927, 0.8963, 0.7443], ["O", 0.1721, 0.3961, 0.618], ["O", 0.1061, 0.1456, 0.437], ["O", 0.505, 0.558, 0.9128], ["Ta", 0.5812, 0.2235, 0.5051], ["O", 0.5915, 0.6733, 0.5321], ["O", 0.4491, 0.1775, 0.7999], ["O", 0.1434, 0.6657, 0.5629], ["Ta", 0.4229, 0.4317, 0.7388], ["O", 0.229, 0.7391, 0.9203], ["O", 0.6319, 0.1388, 0.5537], ["Ta", 0.8396, 0.8381, 0.6188], ["O", 0.9086, 0.1228, 0.7852], ["O", 0.9704, 0.988, 0.9037], ["N", 0.78, 0.5378, 0.527], ["O", 0.3288, 0.977, 0.7905], ["O", 0.4844, 0.9827, 0.8916], ["O", 0.7875, 0.9349, 0.9638], ["O", 0.1469, 0.1937, 0.8876], ["Ta", 0.3599, 0.8625, 0.9115], ["Ta", 0.5281, 0.481, 0.6147], ["O", 0.2797, 0.983, 0.9463], ["O", 0.6324, 0.6243, 0.9821], ["Ta", 0.029, 0.021, 0.6511], ["O", 0.9125, 0.3746, 0.7675], ["O", 0.6192, 0.1382, 0.9777], ["O", 0.9684, 0.2507, 0.5227], ["Ta", 0.819, 0.6769, 0.7256], ["N", 0.0074, 0.0204, 0.49], ["Ta", 0.7673, 0.1142, 0.6786], ["O", 0.9741, 0.765, 0.9452], ["N", 0.4821, 0.3767, 0.4812], ["O", 0.9819, 0.5049, 0.4754], ["Ta", 0.8788, 0.3969, 0.5067], ["O", 0.6437, 0.136, 0.64], ["O", 0.1079, 0.6198, 0.9899], ["O", 0.8189, 0.7328, 0.6684], ["O", 0.4555, 0.0297, 0.7226], ["Ta", 0.0924, 0.6974, 0.6173], ["O", 0.4598, 0.4268, 0.7963], ["Ta", 0.7283, 0.411, 0.7334], ["N", 0.8472, 0.0019, 0.6395], ["Ta", 0.3539, 0.1137, 0.7537], ["Ta", 0.3291, 0.3521, 0.5155], ["O", 0.2932, 0.8104, 0.4735], ["Ta", 0.4015, 0.4239, 0.9194], ["Ta", 0.325, 0.9047, 0.622], ["O", 0.4928, 0.4754, 0.5576], ["O", 0.2349, 0.047, 0.5138], ["O", 0.6417, 0.1669, 0.8526], ["N", 0.8914, 0.6564, 0.5924], ["O", 0.9159, 0.3854, 0.6106], ["O", 0.9006, 0.3172, 0.8594], ["O", 0.7429, 0.5643, 0.7616], ["N", 0.4871, 0.3224, 0.6245], ["N", 0.5705, 0.43, 0.7133], ["N", 0.0237, 0.8547, 0.625], ["Ta", 0.6724, 0.5867, 0.9234], ["O", 0.3491, 0.8641, 0.5638], ["O", 0.6936, 0.5028, 0.62], ["Ta", 0.1099, 0.585, 0.5126], ["O", 0.3392, 0.564, 0.7192], ["O", 0.8818, 0.8873, 0.4397], ["O", 0.9421, 0.3066, 0.9488], ["O", 0.2403, 0.7817, 0.7163], ["O", 0.0344, 0.9186, 0.7113], ["O", 0.3784, 0.8012, 0.8572], ["Ta", 0.8555, 0.8724, 0.9192], ["Ta", 0.0689, 0.3165, 0.5892], ["N", 0.1075, 0.1127, 0.9729], ["N", 0.2409, 0.2832, 0.473], ["O", 0.0001, 0.5329, 0.9033], ["O", 0.0286, 0.4593, 0.5441], ["N", 0.8597, 0.8645, 0.5549], ["O", 0.8165, 0.5133, 0.6925], ["N", 0.6892, 0.3159, 0.7897], ["O", 0.7506, 0.7243, 0.908], ["O", 0.2032, 0.9945, 0.6492], ["O", 0.952, 0.1177, 0.6972], ["O", 0.4609, 0.3298, 0.8753], ["O", 0.4487, 0.5951, 0.6481], ["Ta", 0.032, 0.0465, 0.7509], ["O", 0.5813, 0.9421, 0.8019], ["Ta", 0.8666, 0.5324, 0.6331], ["Ta", 0.926, 0.8696, 0.5006], ["Ta", 0.5242, 0.1729, 0.5997], ["O", 0.408, 0.0587, 0.609], ["O", 0.0363, 0.7442, 0.4999], ["O", 0.2643, 0.5116, 0.5156], ["O", 0.7738, 0.7664, 0.4891], ["Ta", 0.2452, 0.8676, 0.8237], ["O", 0.975, 0.6815, 0.7468], ["Ta", 0.1289, 0.6141, 0.9342], ["N", 0.244, 0.4852, 0.9358], ["N", 0.2515, 0.7432, 0.6374], ["O", 0.844, 0.343, 0.4537]]}, "definitions": "The barrier for holes is the channel's valence edge less the insulator's, and that for electrons is the insulator's conduction edge less the channel's. By our own rule, the glass's valence edge passes over one filled level for every 20 anions, which in oxides usually puts it 0.2 to 0.7 eV under the highest, and with nitrogen can put it further. Its conduction edge passes over up to as many empty levels that are spread over fewer than ten atoms.", "run_times": ["r²SCAN and HSE06 on the channel's crystal in our DFT code (8 atoms): 49 s on 16 vCPUs (AMD EPYC).", "melt, quench and vibrations of the glass with PET-MAD, 6 runs (98 atoms): 875 to 1,927 s each on 4 vCPUs (AMD EPYC, Intel Xeon).", "r²SCAN relaxation of the glass in our DFT code, 6 runs (98 atoms): 231 to 606 s each on 16 vCPUs (AMD EPYC, Intel Xeon).", "levels of the glass in our DFT code, once with HSE06 and twice with dielectric-dependent PBE0, 6 runs (98 atoms): 158 to 317 s each on 16 vCPUs (AMD EPYC).", "melt and quench of the insulator on the channel with PET-MAD, 10 runs (220 atoms): 683 to 1,591 s each on 16 vCPUs (AMD EPYC, Intel Xeon).", "r²SCAN relaxation of the stack in our DFT code, 10 runs (220 atoms): 181 to 378 s each on 16 vCPUs (AMD EPYC, Intel Xeon)."]}